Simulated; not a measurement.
{"formula": "C9H6O7Sr", "space_group": "P-1", "property": "band gap", "method": {"name": "HSE06, without phonons or spin–orbit coupling, but for the values that name the coupling", "program": "dft"}, "notes": ["Coordinates of k are in the reciprocal axes of the conventional cell."], "values": {"band_gap_eV": 4.3, "gap_type": "direct", "valence_top_at": "Γ", "conduction_bottom_at": "Γ", "least_direct_gap_eV": 4.3, "band_gap_with_spin_orbit_eV": 4.3}, "structure": {"cell": {"a": 6.704, "b": 6.841, "c": 10.723, "alpha": 88.6, "beta": 83.07, "gamma": 73.5}, "sites": [["Sr", "2i", 0.2372, 0.2536, 0.0523], ["H", "2i", 0.2221, 0.1862, 0.6275], ["H", "2i", 0.2734, 0.6892, 0.6064], ["H", "2i", 0.3296, 0.8629, 0.8279], ["H", "2i", 0.4197, 0.2257, 0.3197], ["H", "2i", 0.4111, 0.6215, 0.8139], ["H", "2i", 0.469, 0.3239, 0.5826], ["C", "2i", 0.0137, 0.7858, 0.149], ["C", "2i", 0.0115, 0.7506, 0.5012], ["C", "2i", 0.0572, 0.2172, 0.6175], ["C", "2i", 0.0862, 0.7732, 0.2764], ["C", "2i", 0.1355, 0.245, 0.3836], ["C", "2i", 0.2237, 0.7121, 0.5134], ["C", "2i", 0.2993, 0.7349, 0.2891], ["C", "2i", 0.3667, 0.7039, 0.4077], ["C", "2i", 0.454, 0.742, 0.1773], ["O", "2i", 0.0762, 0.2692, 0.2787], ["O", "2i", 0.0984, 0.6377, 0.0739], ["O", "2i", 0.1327, 0.0639, 0.8776], ["O", "2i", 0.3319, 0.2147, 0.4029], ["O", "2i", 0.3744, 0.397, 0.8378], ["O", "2i", 0.408, 0.8898, 0.1035], ["O", "2i", 0.4572, 0.7479, 0.8084]], "relaxed_in": "r²SCAN+rVV10", "starting_structure": "a measured one from the Crystallography Open Database"}, "ground_state": {"method": "r²SCAN+rVV10", "program": "dft", "energy_above_hull_meV_per_atom": 132, "band_gap_eV": 3.43, "magnetic_order": "none"}, "notes_on_the_results": {"notes": ["The conduction bands are as low at the zone-boundary point k = (0, 0, 0.5), to within 0.01 eV.", "Spin–orbit coupling doesn't change the gap in r²SCAN on this structure, and so is taken not to change HSE06's."], "on_the_method": {"known_error": "In our tests on crystals other than halides to which it gave 4 to 6 eV, HSE06 missed 14 measured band gaps by 0.4 eV on average, nearly always too narrow, and 28 edges of absorption by as much, either way."}}, "run_times": {"this_property": ["HSE06 single point with band energies (46 atoms, 12 k-points, bands at 7 k-points): 35 s on 16 vCPUs (AMD EPYC).", "r²SCAN single point, 2 runs (46 atoms): 10 s (24 k-points) and 13 s (90 k-points) on 16 vCPUs (AMD EPYC).", "r²SCAN single point with band energies, 2 runs (46 atoms, 24 k-points): 13 s (bands at 44 k-points) and 21 s (bands at 110 k-points) on 16 vCPUs (AMD EPYC).", "r²SCAN+SOC single point with band energies (46 atoms, 24 k-points, with a search for the band edges over many further k-points): 34 s on 16 vCPUs (AMD EPYC).", "Together these used 34 vCPU-minutes.", "Of these, the runs added for a study of the band edges with spin–orbit coupling (methods run: r²SCAN, r²SCAN+SOC) used 24 vCPU-minutes.", "A calculation may also rest on runs that weren't added for it."]}}